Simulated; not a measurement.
{"formula": "CaPd", "space_group": "Cmcm", "property": "Bader charges", "method": {"name": "r²SCAN, with Bader's analysis of the density", "program": "our DFT code", "known_error": "In our tests on over 100 crystals, our DFT code's and VASP's mean charges of an element differed by 0.01 e in the median, and by about 0.3 e at most, in perchlorates, where our DFT code's match a calculation with all the electrons."}, "notes": ["A Bader charge is not an oxidation state: in a salt it's usually smaller, and in an alloy it also counts how the atoms share the space.", "Our own script averages the atoms' charges, and gives any maximum of the density on a bond between two like atoms of a non-metal or metalloid to those atoms.", "Electrons between the atoms, as in an electride, count as an atom's unless the density has a maximum there."], "values": {"mean_charges_e": {"Ca": 1.34, "Pd": -1.34}, "mean_basin_volumes_Å3": {"Ca": 14.6, "Pd": 31.8}}, "structure": {"cell": {"a": 3.928, "b": 10.751, "c": 4.393}, "sites": [["Ca", "4c", 0, 0.1398, 0.25], ["Pd", "4c", 0, 0.4229, 0.25]], "relaxed_in": "r²SCAN", "starting_structure": "a calculated one from the Alexandria database"}, "ground_state": {"method": "r²SCAN", "program": "our DFT code", "energy_above_hull_meV_per_atom": 0, "magnetic_order": "none"}, "run_times": {"this_property": ["Our DFT code, r²SCAN single point with Bader charges (4 atoms, 2,352 k-points): 25 s on 4 vCPUs (AMD EPYC)."]}}